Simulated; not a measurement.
{"formula": "LiAgBr3", "space_group": "Cc", "property": "band gap", "method": {"name": "HSE06, without phonons or spin–orbit coupling", "program": "dft", "known_error": "In our tests HSE06 closed several narrow gaps, of up to 0.3 eV, and an optical one of 0.75 eV. A zero can also be false where the real crystal has a lower symmetry."}, "notes": ["The calculation keeps the crystal's symmetry, so it could miss a gap that needs orbitals or charges to order, or atoms to pair."], "caution": "The crystal's structure or ground state is in some doubt; see the notes after the results.", "values": {"band_gap_eV": 0.0}, "structure": {"cell": {"a": 11.355, "b": 6.969, "c": 7.209, "beta": 120.19}, "sites": [["Li", "4a", 0, 0.2405, 0], ["Ag", "4a", 0.1831, 0.25, 0.5569], ["Br", "4a", 0.0957, 0.4238, 0.7816], ["Br", "4a", 0.2534, 0.0993, 0.2959], ["Br", "4a", 0.4344, 0.3936, 0.7959]], "relaxed_in": "r²SCAN+rVV10", "starting_structure": "a calculated one from the Alexandria database"}, "ground_state": {"method": "r²SCAN+rVV10", "program": "dft", "energy_above_hull_meV_per_atom": 34, "band_gap_eV": 0.0, "magnetic_order": "none"}, "notes_on_the_results": {"notes": ["The remaining notes are on the crystal's structure and ground state.", "By the formula's charges, there are holes on its Ag or its anions, which r²SCAN+rVV10 may spread too far. So the real crystal may have moments or a gap, as most other salts with such holes do in our calculations."]}, "run_times": {"this_property": ["HSE06 single point with band energies (10 atoms, 60 k-points, bands at 7 k-points): 44 s on 16 vCPUs (Intel Xeon).", "HSE06 single point (10 atoms, 60 k-points): 33 s on 16 vCPUs (Intel Xeon).", "Together these used 21 vCPU-minutes."]}}